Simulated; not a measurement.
{"formula": "KLuW2O8", "space_group": "C2/c", "property": "sound speeds, the Debye temperature, and rough estimates of the thermal conductivity", "method": {"name": "Christoffel's equation for sound, starting from the crystal as relaxed in r²SCAN+D3", "program": "dft", "run_in": "r²SCAN+D3", "by_quantity": ["Debye temperature, longitudinal speed of sound, transverse speed of sound: r²SCAN+D3, from the elastic constants"], "in_general": "The elastic constants, from strained cells in the ground state's own method, give the speeds and the Debye temperature. Cahill's model gives the conductivity of a glass, and Slack's formula a rough one for the crystal, with no scattering calculated and the anharmonicity guessed from Poisson's ratio. In our test on 51 measured crystals, with r²SCAN's elastic constants, Slack's was typically off by a factor of 2.6, either way. The ground state's own program gives the stresses. Our own scripts fit the elastic constants to them, and apply the published formulas."}, "structure": {"cell": {"a": 10.569, "b": 10.206, "c": 7.459, "beta": 130.73}, "sites": [["K", "4e", 0, 0.2008, 0.25], ["Lu", "4e", 0, 0.7726, 0.25], ["W", "8f", 0.1982, 0.4997, 0.2356], ["O", "8f", 0.0227, 0.3901, 0.9683], ["O", "8f", 0.1237, 0.0836, 0.6875], ["O", "8f", 0.1923, 0.4233, 0.4456], ["O", "8f", 0.2218, 0.1588, 0.1217]], "relaxed_in": "r²SCAN+D3", "starting_structure": "a measured one from the Crystallography Open Database"}, "values": {"longitudinal_sound_speed_of_a_polycrystal_in_km/s": 4.68, "shear_sound_speed_of_a_polycrystal_in_km/s": 2.39, "Debye_mean_of_the_sound_speeds_in_km/s": 2.63, "highest_sound_speed_in_any_direction_in_km/s": 5.34, "lowest_sound_speed_in_any_direction_in_km/s": 1.48, "acoustic_impedance_of_a_polycrystal_in_MRayl": 36.2, "Debye_temperature_from_the_elastic_constants_in_K": 335, "least_lattice_thermal_conductivity_at_300_K_by_Cahill's_model_in_W/(m_K)": 0.88, "lattice_thermal_conductivity_at_300_K_by_Slack's_formula_in_W/(m_K)": 1.7}, "notes_on_the_results": {"notes": ["Sound, from the elastic constants by the DFT code's r²SCAN+D3: in a polycrystal 4.68 km/s lengthwise and 2.39 in shear, from a bulk modulus of 111 GPa, a shear modulus of 44.1 GPa and a density of 7.73 g/cm³. Its acoustic impedance is 36.2 MRayl.", "The three waves' speeds in km/s are 4.32, 2.94 and 1.81 along a; 4.96, 3.10 and 1.48 along b; 4.90, 2.98 and 2.47 along c. Over all directions they range from 1.48 to 5.34.", "Debye temperature: 335 K, from a mean speed of 2.63 km/s, which is over the single crystal's directions and weights the slowest waves most.", "Cahill's model gives 0.88 W/(m K) at 300 K for the conductivity that its lattice would have as a glass, which is roughly the least that it could have.", "Slack's formula gives 1.7 W/(m K) at 300 K, for 24 atoms in the primitive cell and a Grüneisen parameter of 1.93, which is only guessed from Poisson's ratio, 0.32. No scattering of phonons was calculated."]}, "run_times": {"this_calculation": ["r²SCAN+D3 relaxation in a fixed cell for the elastic constants, 9 runs (24 atoms, 60 k-points): from 6 s (1 step) to 67 s (6 steps) on 16 vCPUs, summing to 4.2 min."]}}